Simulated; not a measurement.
{"formula": "LaPtCuIn5", "space_group": "Imm2", "property": "orbital make-up of the electronic states", "method": {"name": "r²SCAN, with Löwdin's projections of the states", "program": "our DFT code", "known_error": "In our tests on 61 crystals, our DFT code and VASP agreed within 0.05 eV on a centre and 1 point on a share nine times in ten, but another choice of orbitals often changes a share by 10 to 60% of itself, and typically moves a centre by 0.1 eV, or by 0.3 for an early metal's d and 0.7 for a metal's p."}, "notes": ["Our DFT code projects the states on free atoms' orbitals, made orthogonal by Löwdin's method, and our own script averages over energy, so counts and shares are approximate.", "A shell's centre is the mean energy of the middle 80% of its filled states, over all its element's atoms, and its marks are the means around their 10% and 90% points. Its count includes its share of the bonds, so a formally empty shell has one too.", "Energies are from the Fermi level, and states are counted down to −12 eV, or −17 for La 5d, In 5s and In 5p. A shell may have gaps between its marks, so its centre is a mean and needn't be a level. Weight in a distant band can pull a mark far out, and the centre too.", "Densities of states are of both spins, and are converged to about 5%, except beside narrow peaks and in dips. Those at the Fermi level are averaged over about 0.1 eV, so beside a steep edge they take in its tail.", "The rest of the states lies in shells that aren't named, such as most elements' outer s, or in no orbital, as between the atoms. Most metals' empty p shells aren't projected on, so their neighbours' counts and shares take in part of that weight.", "The d shell of La is wide enough to take in part of the neighbours' states, so its weight in the filled states and at the Fermi level can be too high.", "The f shell of La is empty in the free atom, so its count is mixed in from other states, and its weight in the filled states and at the Fermi level depends much on the projection.", "These states are calculated without spin–orbit coupling, which would split In 5p and Pt 5d."], "values": {"filled_shells": {"La 5d": {"electrons_per_atom": 2.0, "centre_eV": -2.35, "lower_mark_eV": -6.0, "upper_mark_eV": -0.4}, "La 4f": {"electrons_per_atom": 0.2, "centre_eV": -1.49, "lower_mark_eV": -4.1, "upper_mark_eV": -0.2}, "Pt 5d": {"electrons_per_atom": 9.0, "centre_eV": -3.67, "lower_mark_eV": -5.0, "upper_mark_eV": -2.1}, "Cu 3d": {"electrons_per_atom": 9.7, "centre_eV": -3.53, "lower_mark_eV": -4.1, "upper_mark_eV": -2.8}, "In 5s": {"electrons_per_atom": 1.1, "centre_eV": -6.01, "lower_mark_eV": -9.4, "upper_mark_eV": -1.8}, "In 5p": {"electrons_per_atom": 2.1, "centre_eV": -3.63, "lower_mark_eV": -8.0, "upper_mark_eV": -0.8}}, "states_at_the_fermi_level_per_eV_per_atom": 0.33, "mean_states_per_eV_per_atom_in_ranges_from_the_fermi_level": {"−1.5 to 0 eV": 0.38, "−0.3 to 0 eV": 0.35, "0 to 0.3 eV": 0.34, "0 to 1.5 eV": 0.74}, "shares_at_the_fermi_level_percent": {"In 5p": 45, "La 5d": 22, "In 5s": 12, "Pt 5d": 7, "La 4f": 5, "Cu 3d": 3, "the rest": 7}, "states_at_the_fermi_level_per_eV_per_atom_of_its_element": {"La 5d": 0.57, "La 4f": 0.13, "Pt 5d": 0.17, "Cu 3d": 0.083, "In 5s": 0.063, "In 5p": 0.24}}, "structure": {"cell": {"a": 4.34, "b": 7.984, "c": 10.467}, "sites": [["La", "2a", 0, 0, 0], ["Pt", "2b", 0, 0.5, 0.2613], ["Cu", "2b", 0, 0.5, 0.7505], ["In", "2b", 0, 0.5, 1.0029], ["In", "4d", 0, 0.1895, 0.3555], ["In", "4d", 0, 0.1964, 0.6601]], "relaxed_in": "r²SCAN", "starting_structure": "a calculated one from the Open Quantum Materials Database"}, "ground_state": {"method": "r²SCAN", "program": "our DFT code", "energy_above_hull_meV_per_atom": 61, "magnetic_order": "none"}, "notes_on_the_results": {"notes": ["Within 1.5 eV of the Fermi level the density of states, per eV and atom and averaged over about 0.1 eV, is highest (4.17) at the upper end of that range. Within 1.5 eV of the Fermi level it is lowest (0.28) at +0.65 eV."]}, "run_times": {"this_property": ["Our DFT code, r²SCAN single point with density of states (8 atoms, 9×9×9 k-mesh, 17×17×17 k-mesh for the density of states): 2.8 min on 16 vCPUs (Intel Xeon)."]}}